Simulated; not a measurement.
{"formula": "Sc4CoNi2Cu", "space_group": "R-3m", "property": "magnetic ground state among collinear orders", "method": {"name": "r²SCAN", "program": "dft", "known_error": "On metals of V to Ni other than oxides and halides in our tests, it told rightly whether a magnet has a net moment or is an antiferromagnet in 82 of 96, made strong magnets' net moments 14% too large on average, and gave moments to 13 of 22 that have no magnetic order. Its competing phases and elements may have used any of our builds. Put on one zero, their energies agreed within 0.13 meV per atom in nine of ten, but about one magnetic run in fifty ended in another state."}, "notes": ["The moments are spins alone, and a site's is that within a sphere whose radius is about 0.4 of its atom's shortest bond.", "A label such as Sc1 counts that element's sites, in the structure's order.", "r²SCAN puts the magnetic metals Cr, Fe and Co too low in energy beside many of their compounds, so one that has been made can seem unstable, most of all where that element is among its competing phases.", "Plain r²SCAN's moments in the antiferromagnetic metals that we tested were about right where the measured ones are large, but 1 to 2 μB too high where those are about 2 μB or less. Plain r²SCAN also gives moments, small or large, to many metals that have no magnetic order."], "caution": "Some of these results are doubtful; see the notes after them.", "values": {"magnetic_order": "antiferromagnetic", "kind_of_order_is_decided_in_this_method": true, "net_moment_μB_per_formula_unit": 0.0, "site_moments_μB": {"Sc1": [0.07, -0.07], "Sc2": [0.14, -0.14], "Co": [1.31, -1.31], "Ni": [0.39, -0.39]}, "list_of_orders": [{"order": "the ground state's order (spins opposed in none of the Co–Co pairs at 4.48 Å and all at 7.78 Å)", "energy_meV_per_magnetic_atom": -59}, {"order": "spins opposed in 2/3 of the Co–Co pairs at 4.48 Å and 1/3 at 7.78 Å", "energy_meV_per_magnetic_atom": -9.0}, {"order": "parallel spins", "energy_meV_per_magnetic_atom": 0}, {"order": "spins opposed in 2/3 of the Co–Co pairs at 4.48 Å and 2/3 at 7.78 Å", "energy_meV_per_magnetic_atom": 5.6}]}, "structure": {"cell": {"a": 4.48, "c": 22.004}, "sites": [["Sc", "6c", 0, 0, 0.1229], ["Sc", "6c", 0, 0, 0.3733], ["Co", "3a", 0, 0, 0], ["Ni", "6c", 0, 0, 0.2508], ["Cu", "3b", 0, 0, 0.5]], "relaxed_in": "r²SCAN", "starting_structure": "a calculated one from the Alexandria database"}, "ground_state": {"method": "r²SCAN", "program": "dft", "energy_above_hull_meV_per_atom": 12}, "notes_on_the_results": {"notes": ["By their coarse meshes of k-points, the list's energies can be several meV off.", "Spins are parallel out to 7.76 Å, and opposed in all of the Co–Co pairs at 7.78 Å and in half at 8.97 Å. The spins form alternating (001) layers, 7.3 Å apart.", "This is the lowest state found from five collinear starts. The list's distances and energies, per Co, are from rougher runs with fewer k-points, on the structure relaxed from parallel spins. With the full k-points, and relaxed only where that promised a gain, this state lies 58 meV per Co below parallel spins. Relaxing this order promised next to no gain, so its structure is the one to which the parallel start relaxed. The list leaves out the state without moments, which lies at +110."]}}